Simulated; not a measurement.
{"formula": "BaSi2O5", "space_group": "Pnma", "property": "the electronic and static permittivities, Born charges and optical vibrations at Γ", "method": {"name": "the dielectric response, starting from the crystal as relaxed in PBE+D3", "program": "our DFT code", "run_in": "PBE+D3", "as_run": ["Our DFT code calculated the response to a field and the vibrations at Γ by perturbation theory in PBE+D3, for the relaxed crystal."], "by_quantity": ["birefringence: PBE+D3, of the electrons alone, at long wavelengths; in size", "refractive index: PBE+D3, of the electrons alone, at long wavelengths"], "in_general": "Perturbation theory gives the electronic permittivity and, except in most magnets, the Born charges. Where it can't take the ground state's functional, another stands in. Harmonic vibrations give the ions' part. Against measurements, r²SCAN's electronic permittivity was typically 5% off (HSE06's 2%), at worst 31% high or 66% low, and the top frequency 3%. Across 120 crystals, r²SCAN's static permittivity was typically 4% off below 20, and 21% above. Our DFT code gives the electrons' response and force constants. A repeat uses VASP. Our own scripts take slopes where runs give only forces or Berry phases, impose symmetry and sum rules, find the modes, and apply Gonze and Lee's formulas."}, "notes": ["Our DFT code calculated the response to a field and the vibrations at Γ by perturbation theory in PBE+D3, for the relaxed crystal."], "values": {"electronic_permittivity": 2.77, "static_permittivity": 8.2, "refractive_index": 1.666, "birefringence": 0.033, "lowest_optical_vibration_at_Γ_in_cm⁻¹": 48, "highest_vibration_at_Γ_without_the_longitudinal_shift_in_cm⁻¹": 1134, "highest_vibration_at_Γ_with_the_longitudinal_shift_in_cm⁻¹": 1135}, "structure": {"cell": {"a": 13.553, "b": 7.71, "c": 4.624}, "sites": [["Ba", "4c", 0.043, 0.25, 0.21], ["Si", "8d", 0.1829, 0.5482, 0.6332], ["O", "4c", 0.3399, 0.25, 0.0326], ["O", "8d", 0.0856, 0.0373, 0.7614], ["O", "8d", 0.2182, 0.0573, 0.3405]], "relaxed_in": "PBE+D3", "starting_structure": "a measured one from the Crystallography Open Database"}, "notes_on_the_results": {"notes": ["Electronic permittivity ε∞, with the ions held: 2.82 along a, 2.80 along b and 2.71 along c, with a mean of 2.77. Well below the gap and above the vibrations, the mean gives a refractive index of 1.666, and the birefringence is 0.033.", "Born charges in e, as means over directions: Ba +2.67, Si +3.10, O1 −1.79 (principal values −2.95, −1.34 and −1.08), O2 −1.75 (principal values −2.13, −1.67 and −1.45), O3 −1.78 (principal values −2.80, −1.54 and −1.01).", "Static permittivity, with the ions free and the cell held: 6.89 along a, 8.84 along b and 9.02 along c, with a mean of 8.25. Of the 5.48 that the ions add to the mean, 1.34 comes from the vibration at 89 cm⁻¹ (kinetic energy 51% Ba, 29% O and 20% Si), 1.27 from that at 107 cm⁻¹ (49% Ba, 31% O and 20% Si) and 0.64 from that at 131 cm⁻¹ (56% O, 33% Ba and 11% Si). The polar vibrations' mean frequency, weighted by what each adds and taken over inverse squares, is 125 cm⁻¹.", "Optical vibrations at Γ, without the longitudinal shift, run from 48 to 1134 cm⁻¹, and number 93. The lowest one's kinetic energy is 70% O and 26% Si, and the highest one's 61% O and 39% Si. With the field that a long polar wave brings, the highest frequency in any direction is 1135 cm⁻¹."]}, "run_times": {"this_calculation": ["Our DFT code, PBE+D3 DFPT Γ-point phonons, permittivity and Born charges with their ground state (32 atoms, 24 k-points): 11 min on 16 vCPUs (Intel Xeon)."]}}